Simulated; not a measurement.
{"formula": "Ba3MgTiWO9", "space_group": "P6_3mc", "property": "refractive index and optical absorption", "method": {"name": "r²SCAN by independent particles, moved to HSE06's gap, without excitons, local fields, phonons or spin–orbit coupling", "program": "dft", "known_error": "In our tests on 54 crystals with direct gaps over 1.2 eV, it missed the refractive index measured below the gap by 3% on average, while Abbe numbers were about a quarter too high, and absorption near the edge was often only half the measured."}, "notes": ["If p, d or f levels of W form a band edge, spin–orbit coupling mixes them, which can brighten a weak or forbidden transition, though not one that parity forbids, and can shrink the spread between polarisations.", "The onsets share the error of HSE06's gap. In our tests on 35 oxides of early transition metals to which it gave over 4 eV, HSE06's gap was always wider than the measured one, mostly an edge of absorption, by 1.0 eV on average.", "The remaining notes are on the crystal's structure and ground state.", "In a wide-gap oxide of Ti, V, Nb, Ta, Mo or W, the gap in r²SCAN is typically 0 to 15% below the measured edge of absorption, by our tests."], "values": {"refractive_index_at_long_wavelengths": 2.06, "electronic_permittivity": 4.26, "refractive_index_at_589_nm": 2.11, "refractive_index_at_589_nm_by_polarisation": {"across c": 2.12, "along c": 2.1}, "birefringence_at_long_wavelengths": 0.016, "birefringence_at_589_nm": 0.017, "abbe_number": 29, "onset_of_direct_absorption_at_1_per_μm_eV": 4.59, "onset_above_band_gap_eV": 0.25, "onset_of_direct_absorption_at_10_per_μm_eV": 5.0, "direct_absorption_at_589_nm_per_μm": 0, "efficiency_of_an_ideal_solar_cell_0.5_μm_thick_by_direct_absorption_percent": 0.0}, "structure": {"cell": {"a": 5.801, "c": 14.18}, "sites": [["Ba", "2a", 0, 0, 0], ["Ba", "2b", "1/3", "2/3", 0.146], ["Ba", "2b", "1/3", "2/3", 0.8379], ["Mg", "2a", 0, 0, 0.243], ["Ti", "2b", "1/3", "2/3", 0.6019], ["W", "2b", "1/3", "2/3", 0.4003], ["O", "6c", 0.1711, 0.8289, 0.6611], ["O", "6c", 0.1737, 0.8263, 0.331], ["O", "6c", 0.4825, 0.5175, 0.4907]], "relaxed_in": "r²SCAN", "starting_structure": "a calculated one from the Materials Project"}, "ground_state": {"method": "r²SCAN", "program": "dft", "energy_above_hull_meV_per_atom": 10, "magnetic_order": "none"}, "notes_on_the_results": {"notes": ["Every transition is moved up by 1.02 eV, which makes the least direct gap 4.34 eV, as in HSE06. That is also its band gap.", "The transition across r²SCAN's least direct gap, at Γ, is forbidden or nearly so: its Kane energy 2|p|²/m is under 0.01 eV. The first transition at that point whose mean Kane energy is 1 eV or more lies 0.98 eV higher.", "Some polarisation reaches 1 per μm at 4.55 eV, and at 4.73 eV all of them do, a spread of 0.18 eV. By axis, it is first reached at 4.55 eV across c and 4.73 eV along c.", "Up to 11 eV, the mean ε₂, smoothed, has peaks of 4.2 at 5.6 eV, 5.4 at 6.3 eV, 3.0 at 7.3 eV and 5.5 at 9.9 eV."]}, "run_times": {"this_property": ["HSE06 single point with band energies (30 atoms, 32 k-points, bands at 3 k-points): 1.7 min on 16 vCPUs (AMD EPYC).", "r²SCAN single point with independent-particle optics, 2 runs (30 atoms, 50 k-points): 68 s (1 k-point for the optics, 97 empty bands) and 39 min (139 empty bands) on 4 vCPUs (AMD EPYC).", "Together these used 3.1 vCPU-hours."]}}